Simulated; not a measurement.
{"formula": "Sr3Pd4Zn4", "space_group": "I-43m", "property": "orbital make-up of the electronic states", "method": {"name": "r²SCAN, with Löwdin's projections of the states", "program": "our DFT code", "known_error": "In our tests on 61 crystals, our DFT code and VASP agreed within 0.05 eV on a centre and 1 point on a share nine times in ten, but another choice of orbitals often changes a share by 10 to 60% of itself, and typically moves a centre by 0.1 eV, or by 0.3 for an early metal's d and 0.7 for a metal's p."}, "notes": ["Our DFT code projects the states on free atoms' orbitals, made orthogonal by Löwdin's method, and our own script averages over energy, so counts and shares are approximate.", "A shell's centre is the mean energy of the middle 80% of its filled states, over all its element's atoms, and its marks are the means around their 10% and 90% points. Its count includes its share of the bonds, so a formally empty shell has one too.", "In our tests against measurement (in arXiv:1505.05245 and arXiv:2007.11150), r²SCAN put the d states of Zn and Cd 1.6 to 3.2 eV too high.", "Energies are from the Fermi level, and states are counted down to −12 eV, or −17 for Zn 3d. A shell may have gaps between its marks, so its centre is a mean and needn't be a level. Weight in a distant band can pull a mark far out, and the centre too.", "Densities of states are of both spins, and are converged to about 5%, except beside narrow peaks and in dips. Those at the Fermi level are averaged over about 0.1 eV, so beside a steep edge they take in its tail.", "The empty d shell of Sr is projected on for the shares, and not for the counts.", "The d shell of Sr is wide enough to take in part of the neighbours' states, so its weight at the Fermi level can be too high."], "caution": "Some of these results are doubtful; see the notes after them.", "values": {"filled_shells": {"Pd 4d": {"electrons_per_atom": 9.6, "centre_eV": -3.02, "lower_mark_eV": -4.6, "upper_mark_eV": -2.0}, "Zn 3d": {"electrons_per_atom": 10.0, "centre_eV": -7.24, "lower_mark_eV": -7.4, "upper_mark_eV": -7.1}}, "states_at_the_fermi_level_per_eV_per_atom": 0.6, "mean_states_per_eV_per_atom_in_ranges_from_the_fermi_level": {"−1.5 to 0 eV": 0.32, "−0.3 to 0 eV": 0.56, "0 to 0.3 eV": 0.47, "0 to 1.5 eV": 0.52}, "shares_at_the_fermi_level_percent": {"Sr 4d": 42, "Pd 4d": 13, "Zn 3d": 1, "the rest": 44}, "states_at_the_fermi_level_per_eV_per_atom_of_its_element": {"Sr 4d": 0.92, "Pd 4d": 0.21, "Zn 3d": 0.011}}, "structure": {"cell": {"a": 7.851}, "sites": [["Sr", "6b", 0, 0.5, 0.5], ["Pd", "8c", 0.1286, 0.1286, 0.1286], ["Zn", "8c", 0.3089, 0.3089, 0.3089]], "relaxed_in": "r²SCAN", "starting_structure": "a calculated one from the Alexandria database"}, "ground_state": {"method": "r²SCAN", "program": "our DFT code", "energy_above_hull_meV_per_atom": 49, "magnetic_order": "none"}, "notes_on_the_results": {"notes": ["Within 1.5 eV of the Fermi level the density of states, per eV and atom and averaged over about 0.1 eV, is highest (1.09) at +1.20 eV. It stays above half of that from +1.07 to +1.43 eV. Within 1.5 eV of the Fermi level it is lowest (0.11) at −1.05 eV.", "The rest of the states lies in shells that aren't named, such as most elements' outer s, or in no orbital, as between the atoms. At the Fermi level it is so large that the named shells are a poor description. Most metals' empty p shells aren't projected on, so their neighbours' counts and shares take in part of that weight."]}, "run_times": {"this_property": ["Our DFT code, r²SCAN single point with density of states, 2 runs (11 atoms, 7×7×7 k-mesh, 12×12×12 k-mesh for the density of states): 28 to 44 s each on 16 vCPUs (Intel Xeon).", "Of these, the runs added for the analysis of the shells (methods run: r²SCAN) used 12 vCPU-minutes.", "Of these, the runs added for the analysis of the Fermi level (methods run: r²SCAN) used 7.5 vCPU-minutes.", "A calculation may also rest on runs that weren't added for it."]}}